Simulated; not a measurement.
{"formula": "Hf3NiPt2GaAl2", "space_group": "Amm2", "property": "Bader charges", "method": {"name": "r²SCAN, with Bader's analysis of the density", "program": "our DFT code", "known_error": "In our tests on over 100 crystals, our DFT code's and VASP's mean charges of an element differed by 0.01 e in the median, and by about 0.3 e at most, in perchlorates, where our DFT code's match a calculation with all the electrons."}, "notes": ["A Bader charge is not an oxidation state: in a salt it's usually smaller, and in an alloy it also counts how the atoms share the space.", "Our own script averages the atoms' charges, and gives any maximum of the density on a bond between two like atoms of a non-metal or metalloid to those atoms.", "Electrons between the atoms, as in an electride, count as an atom's unless the density has a maximum there.", "The values leave out spin–orbit coupling."], "structure": {"cell": {"a": 3.498, "b": 12.152, "c": 7.069}, "sites": [["Hf", "2a", 0, 0, 0], ["Hf", "4d", 0, 0.1965, 0.4033], ["Ni", "2a", 0, 0, 0.602], ["Pt", "4e", 0.5, 0.169, 0.0987], ["Ga", "2b", 0.5, 0, 0.3538], ["Al", "4e", 0.5, 0.1219, 0.7262]], "relaxed_in": "r²SCAN", "starting_structure": "a calculated one from the Open Quantum Materials Database"}, "values": {"mean_charges_e": {"Hf": 1.74, "Ni": -2.47, "Pt": -2.74, "Ga": -0.19, "Al": 1.46}, "mean_basin_volumes_Å3": {"Hf": 13.5, "Ni": 21.8, "Pt": 27.3, "Ga": 16.0, "Al": 8.7}}, "ground_state": {"method": "r²SCAN", "program": "our DFT code", "energy_above_hull_meV_per_atom": 17, "magnetic_order": "none"}, "run_times": {"this_property": ["Our DFT code, r²SCAN single point with Bader charges (9 atoms, 576 k-points): 87 s on 4 vCPUs (AMD EPYC)."]}}